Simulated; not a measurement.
{"formula": "Ag3PuBr8", "space_group": "R-3m", "property": "magnetic ground state among collinear orders", "method": {"name": "r²SCAN+rVV10", "program": "dft", "known_error": "On compounds of Ce, Yb and the actinides in our tests, it told rightly whether a magnet has a net moment or is an antiferromagnet in 29 of 41, and gave moments to 30 of 43 that have no magnetic order."}, "notes": ["The moments are spins alone, and a site's is that within a sphere whose radius is about 0.4 of its atom's shortest bond.", "A label such as Br1 counts that element's sites, in the structure's order.", "The values with spin–orbit coupling rest on a further run, with no atom moved and the spins started along c. All the others leave it out. A small change in an actinide's spin doesn't show that the coupling matters little.", "The polarisation is averaged over about 0.1 eV.", "A partly filled 5f shell has several states in r²SCAN, and a calculation can end in one that is up to 0.1 eV per atom above the lowest, with another gap and another ranking of the magnetic orders.", "The moments on plutonium are the spins alone, without the orbital moment, which opposes the spin and is usually as large or larger. The real moments on plutonium, and their order, may be quite different, or they may vanish. With five 5f electrons plutonium's real moment is about 1 μB at most, and with six it is zero, so a larger spin here doesn't mean a larger real moment.", "The fillings of the 5f orbitals in these states weren't compared, so some of the difference between them may not be a coupling of the spins.", "Without a U, r²SCAN+rVV10 can turn an insulating oxide or halide with moments into a metal.", "r²SCAN+rVV10 can give a metal moments that are too large, or that the real one lacks, and can choose the wrong order."], "caution": "Some of these results are doubtful; see the notes after them.", "structure": {"cell": {"a": 8.005, "c": 18.7}, "sites": [["Ag", "9d", 0.5, 0, 0.5], ["Pu", "3b", 0, 0, 0.5], ["Br", "6c", 0, 0, 0.2399], ["Br", "18h", 0.1603, 0.8397, 0.589]], "relaxed_in": "r²SCAN+rVV10", "starting_structure": "a calculated one from the Alexandria database"}, "values": {"magnetic_order": "ferromagnetic", "kind_of_order_is_decided_in_this_method": true, "net_moment_μB_per_formula_unit": 3.0, "magnetisation_T": 0.1, "site_moments_μB": {"Ag": [-0.11, -0.14], "Pu": 4.11, "Br1": -0.16, "Br2": -0.08}, "spin_polarisation_at_fermi_level_percent": 94, "whole_band_gap_of_the_insulating_spin_eV": 1.63, "with_spin_orbit": {"sizes_of_spin_moments_μB": {"Pu": 3.88, "Br": 0.09}, "net_spin_moment_μB_per_formula_unit": 2.89}, "without_it_on_the_same_k_points": {"sizes_of_spin_moments_μB": {"Pu": 4.11, "Br": 0.1}, "net_spin_moment_μB_per_formula_unit": 3.0}, "list_of_orders_from_another_structure_or_filling": [{"order": "parallel spins", "energy_meV_per_magnetic_atom": 0}, {"order": "spins opposed in all of the Pu–Pu pairs at 7.74 Å and all at 7.81 Å", "energy_meV_per_magnetic_atom": 17.3}, {"order": "spins opposed in half of the Pu–Pu pairs at 7.74 Å and none at 7.81 Å", "energy_meV_per_magnetic_atom": 36}, {"order": "spins opposed in all of the Pu–Pu pairs at 7.74 Å and none at 7.81 Å", "energy_meV_per_magnetic_atom": 45}]}, "ground_state": {"method": "r²SCAN+rVV10", "program": "dft", "energy_above_hull_meV_per_atom": 20}, "notes_on_the_results": {"notes": ["By their coarse meshes of k-points, the list's energies can be several meV off.", "The runs in the list of orders had another structure, spin state or filling of the orbitals than the ground state, so their energies don't measure the coupling of its spins.", "This is the lowest state found from 27 collinear starts. The list's distances and energies, per Pu, are from rougher runs with fewer k-points, on one structure close to the final one. With the two compared states relaxed and with the full k-points, the best other state (spins opposed in half of the pairs at 7.74 Å and none at 7.81 Å) lies 37 meV per Pu higher. The list leaves out further states, from +45 up.", "Parallel spins gain 177 meV per Pu on leaving the crystal's symmetry, under which the electrons share a degenerate level's orbitals equally. That comes from filling some of those orbitals rather than others, together with the distortion, and mostly from the filling if the atoms hardly move.", "Spin–orbit coupling, which the search of orders leaves out, splits an f shell's levels by itself, so the real crystal may gain nothing by distorting.", "A distortion to a lower symmetry strains the crystal by up to 1.0% and shifts atoms by up to 0.02 Å, which is averaged out in the structure that is given.", "It is a half-metal, with its gap in the minority spin. The polarisation's average reaches an edge of that gap, so the polarisation isn't a half-metal's 100% in the other spin, and the crystal may only be near one. r²SCAN puts the filled 5f levels of plutonium too high and the empty ones too low, which can close a gap, and then makes its magnetic order and spin polarisation unreliable."]}}